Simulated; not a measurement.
{"formula": "NpZrN2Te", "space_group": "P2_1/m", "property": "refractive index and optical absorption", "method": {"name": "r²SCAN by independent particles, moved to HSE06's gap, without excitons, local fields, phonons or spin–orbit coupling", "program": "dft", "known_error": "We have no test on magnets, and in our tests on 54 other crystals with direct gaps over 1.2 eV, it missed the refractive index measured below the gap by 3% on average."}, "notes": ["Spin–orbit coupling, which is left out, splits a partly filled f shell, and may change the gap and this spectrum markedly.", "The onsets share the error of HSE06's gap. We have no test on such magnets, and in our tests on four magnetic dioxides of actinides HSE06 missed the measured gap by 0.3 eV on average.", "The remaining notes are on the crystal's structure and ground state.", "A partly filled 5f shell has several states in r²SCAN, and a calculation can end in one that is up to 0.1 eV per atom above the lowest, with another gap and another ranking of the magnetic orders.", "The ground state's moments on neptunium are the spins alone, without the orbital moments that spin–orbit coupling brings. The real moments on neptunium, and their order, may be quite different, or they may vanish.", "r²SCAN puts the filled 5f levels of neptunium too high and the empty ones too low, so the real gap may be much wider than r²SCAN's.", "r²SCAN can choose the wrong magnetic order, or give one to a crystal that really has none."], "caution": "The crystal's structure or ground state is in some doubt; see the notes after the results.", "values": {"refractive_index_at_long_wavelengths": 3.16, "electronic_permittivity": 10.0, "refractive_index_at_589_nm": 3.59, "refractive_index_at_589_nm_by_polarisation": {"at 34° from a": 3.44, "at 42° from b": 3.6, "at 23° from c": 3.76}, "birefringence_at_long_wavelengths": 0.254, "birefringence_at_589_nm": 0.316, "abbe_number": null, "onset_of_direct_absorption_at_1_per_μm_eV": 1.67, "onset_above_band_gap_eV": 0.15, "onset_of_direct_absorption_at_10_per_μm_eV": 1.92, "direct_absorption_at_589_nm_per_μm": 19, "efficiency_of_an_ideal_solar_cell_0.5_μm_thick_by_direct_absorption_percent": 27.6}, "structure": {"cell": {"a": 6.79, "b": 4.022, "c": 7.574, "beta": 107.91}, "sites": [["Np", "2e", 0.1746, 0.25, 0.4269], ["Zr", "2e", 0.138, 0.25, 0.9112], ["N", "2e", 0.9747, 0.25, 0.6186], ["N", "2e", 0.9925, 0.25, 0.1197], ["Te", "2e", 0.5414, 0.25, 0.2346]], "relaxed_in": "r²SCAN", "starting_structure": "a calculated one from the Alexandria database"}, "ground_state": {"method": "r²SCAN", "program": "dft", "energy_above_hull_meV_per_atom": 0, "magnetic_order": "antiferromagnetic"}, "notes_on_the_results": {"notes": ["Every transition is moved up by 0.78 eV, which makes the least direct gap 1.55 eV, as in HSE06. The band gap in HSE06 is 1.52 eV, and without phonons nothing is absorbed between the two.", "The transition across r²SCAN's least direct gap is forbidden or nearly so: its Kane energy 2|p|²/m is under 0.01 eV. The first transition at that point whose mean Kane energy is 1 eV or more lies 2.82 eV higher.", "The polarisations' onsets lie close together: their spread, from where one reaches 1 per μm to where all do, is 0.07 eV.", "Up to 9 eV, the mean ε₂, smoothed by 0.1 eV, has peaks of 6.0 at 2.1 eV and 10 at 4.9 eV.", "Light of 589 nm lies above the direct gap, so the index there is the real part of a complex one, which we haven't tested and which can change fast with the wavelength. The mean index doesn't rise from 656 nm to 486, where it is 3.88 and 3.49, so it has no Abbe number.", "Sunlight (AM1.5G) offers 28.3 mA/cm² above the band gap of 1.52 eV, of which a film 500 nm thick on a mirror, with no reflection at its front, absorbs 24.6. With only the radiative loss of a perfect absorber with that gap, a film's efficiency would be 27.6%. That is as uncertain as the absorption near the edge.", "The shift exceeds the gap that it corrects, so the strength of the absorption near the edge is uncertain. Where that absorption is strong, the index is uncertain too, even at long wavelengths. In a magnet one shift for all transitions is crude, and those within an ion's own shell, which colour many such crystals, are missing. Its magnetic order, with its orbitals, has less symmetry than the given structure, and so adds to any difference between polarisations. Domains, or warmth, would average that part out. With Np, spin–orbit coupling could lower the edge by anything from almost nothing to about 1.2 eV, and no value from this spectrum is corrected for that. If p, d or f levels of Np and Te form a band edge, spin–orbit coupling mixes them, which can brighten a weak or forbidden transition, though not one that parity forbids. r²SCAN misplaces the f levels of Np, so the transitions from or to them are unreliable.", "The remaining notes are on the crystal's structure and ground state.", "In its magnetic order, a distortion strains the crystal by up to 0.3%, which is averaged out in the structure that is given."]}, "run_times": {"this_property": ["HSE06 single point with band energies, 2 runs (20 atoms, 3×3×3 k-mesh, bands at 12 k-points, spin-polarised): 19 to 52 min each on 16 vCPUs.", "PBEsol+U single point, 2 runs (20 atoms, 8 k-points, spin-polarised): 73 s to 6.0 min each on 4 vCPUs (Intel Xeon).", "PBEsol+U search for the lowest filling of the orbitals (20 atoms, 8 k-points, spin-polarised, light settings): 7.8 min on 4 vCPUs (Intel Xeon).", "r²SCAN single point with independent-particle optics, 2 runs (20 atoms, 120 k-points, spin-polarised): 4.0 min (1 k-point for the optics, 96 empty bands) and 69 min (144 empty bands, k·p interpolation between the k-points) on 16 vCPUs (Intel Xeon).", "Together these used 40 vCPU-hours."]}}